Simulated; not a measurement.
{"formula": "HfMnAl", "space_group": "P6_3/mmc", "property": "random alloy", "of": {"alloy": "Hf(Mn1-xAlx)2", "x": 0.5}, "method": {"name": "r²SCAN on a special quasirandom cell of 48 atoms, at 0 K and without the entropy of mixing", "program": "The DFT code, and icet 4.0 for the arrangement", "known_error": "We have no test on such alloys, and in our tests on eight alloys of two metals, the mixing energy missed the measured or fitted one by 17 meV per atom on average, and by 48 in Cu–Au."}, "notes": ["In our tests on metals, r²SCAN made strong magnets' moments 14% too large on average, and gave moments to many that have no magnetic order, which can also shift a mixing energy.", "The distances are means over each shared site's 6 or 12 nearest atoms.", "Mn is spread evenly over 2 kinds of site, though real atoms may prefer one."], "structure": {"cell": {"a": 5.217, "c": 8.46}, "sites": [["Hf", "4f", "1/3", "2/3", 0.0654], [{"Mn": 0.5, "Al": 0.5}, "2a", 0, 0, 0], [{"Mn": 0.5, "Al": 0.5}, "6h", 0.8293, 0.6586, 0.25]], "relaxed_in": "r²SCAN", "starting_structure": "one between the relaxed HfMn2 and HfAl2, both begun in the structure of HfMn2, which is a measured one from the Crystallography Open Database"}, "values": {"mixing_energy_meV_per_atom": -24.7, "interaction_parameter_eV_per_shared_site": -0.148, "formation_energy_eV_per_atom": -0.377, "net_spin_moment_μB_per_atom": null, "mean_sizes_of_spin_moments_in_atomic_spheres_μB": {"Hf": 0.18, "Mn": 3.14}, "density_g_per_cm3": 8.68, "volume_Å3_per_atom": 16.61, "volume_above_vegards_law_percent": 1.0, "mean_nearest_neighbour_distances_Å": {"Hf–Mn": 3.03, "Hf–Al": 3.05, "Mn–Mn": 2.57, "Mn–Al": 2.61, "Al–Al": 2.66}}, "ground_state": {"method": "r²SCAN", "program": "dft", "energy_above_hull_meV_per_atom": 13}, "notes_on_the_results": {"notes": ["Among measured and predicted phases the hull is of Hf2MnAl3 (P6_3/mmc) and HfMn2 (P6_3/mmc), and lies 38 meV per atom below the end members in this structure, from which the mixing energy is taken.", "The mixing energy takes the end members on the cell's own k-points, and would be −25.0 meV per atom with them on their usual meshes. In our tests on small cells of metals, the k-points left errors of up to 4 meV per atom in the mixing energy.", "The cell's spins were started in the antiferromagnetic order that was found for HfMn2. No other start was tried, so a lower state may exist, and a real alloy's spins may be disordered. The mixing energy is taken from each end member's own lowest state, which for HfAl2 has no moments.", "The structure is the supercell's average, in HfMn2's symmetry, and the atoms lie up to 0.13 Å from its sites. A learned potential took the relaxation's first steps, and DFT finished it.", "The formation energy is relative to hcp Hf, fcc Al and antiferromagnetic δ-Mn (lower in r²SCAN than its usual form).", "Another structure of this formula, one from the Materials Project in space group Amm2, lies 12 meV per atom below the crystal. That structure has a formation energy of −0.389 eV per atom and 16.6 Å³ per atom, and is listed with 12 atoms in its primitive cell. On its own mesh of k-points, that structure's gap is zero in r²SCAN.", "The cell's net moment of 0.01 μB per atom doesn't count as a value, since it may depend on this one arrangement, and on how its spins were started."]}, "run_times": {"this_property": ["r²SCAN single point, 4 runs (12 atoms, spin-polarised): from 23 s (75 k-points) to 57 s (320 k-points, light settings) on 4 vCPUs (AMD EPYC), summing to 2.6 min.", "r²SCAN single point, 2 runs (12 atoms, 320 k-points, spin-polarised, light settings): 75 s to 5.0 min each on 16 vCPUs (AMD EPYC).", "r²SCAN single point (24 atoms, 160 k-points, spin-polarised, light settings): 6.0 min on 32 vCPUs (AMD EPYC).", "r²SCAN relaxation, 9 runs (spin-polarised): from 12 s (12 atoms, 320 k-points, 6 steps) to 80 s (12 atoms, 320 k-points, 8 steps) on 16 vCPUs (AMD EPYC), summing to 5.8 min.", "r²SCAN single point, 8 runs (12 atoms, 320 k-points, light settings): from 14 s to 82 s (spin-polarised) on 4 vCPUs (AMD EPYC), summing to 4.0 min.", "r²SCAN single point, 28 runs (spin-polarised): from 10 s (12 atoms, 600 k-points) to 58 s (24 atoms, 160 k-points, light settings) on 16 vCPUs, summing to 12 min.", "r²SCAN single point with band energies (24 atoms, 224 k-points, bands at 135 k-points, spin-polarised): 96 s on 16 vCPUs (Intel Xeon).", "r²SCAN single point with density of states (24 atoms, 54 k-points, 432-point k-mesh for the density of states, spin-polarised): 75 s on 16 vCPUs (Intel Xeon).", "r²SCAN+SOC single point with density of states (24 atoms, 54 k-points, 432-point k-mesh for the density of states): 24 min on 16 vCPUs (Intel Xeon).", "The learned potential PET-MAD, first guess at the structure, which DFT may not use (12 atoms): 13 s on 4 vCPUs (Intel Xeon).", "r²SCAN single point, 7 runs (12 atoms): from 6 s (75 k-points, spin-polarised) to 40 s (500 k-points) on 4 vCPUs, summing to 2.4 min.", "r²SCAN single point, 2 runs (spin-polarised): 38 s (24 atoms, 250 k-points) and 7.3 min (48 atoms, 5×5×5 k-mesh) on 16 vCPUs (AMD EPYC).", "r²SCAN relaxation, 2 runs: 7 s (12 atoms, 245 k-points, 5 steps) and 6.0 min (48 atoms, 4×4×4 k-mesh, spin-polarised, 7 steps) on 16 vCPUs.", "r²SCAN relaxation, 2 runs (12 atoms): 18 s (100 k-points, 3 steps) and 31 s (144 k-points, 7 steps) on 4 vCPUs (Intel Xeon).", "r²SCAN single point with band energies, 2 runs (12 atoms, 320 k-points): 7 s (bands at 125 k-points) and 9 s (bands at 318 k-points) on 16 vCPUs (AMD EPYC).", "r²SCAN single point with band energies (12 atoms, 320 k-points, bands at 14 k-points): 24 s on 4 vCPUs (Intel Xeon).", "The learned potential PET-OMat, relaxations of the shaken end members, with the choice of their supercell (48 atoms): 33 s on 4 vCPUs (AMD EPYC).", "icet and the learned potential PET-OMat, search for a special quasirandom structure, and its relaxation to start DFT from (48 atoms): 49 s on 4 vCPUs (AMD EPYC).", "Together these used 22 vCPU-hours.", "Of these, the runs added for a random alloy's supercell (methods run: r²SCAN, a learned potential) used 15 vCPU-hours.", "A calculation may also rest on runs that weren't added for it.", "Its runs, timed or not, include those on its pure end members."]}}